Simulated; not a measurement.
{"formula": "Sr3Pd2Al3", "space_group": "Pnma", "property": "Bader charges", "method": {"name": "r²SCAN, with Bader's analysis of the density", "program": "our DFT code", "known_error": "In our tests on over 100 crystals, our DFT code's and VASP's mean charges of an element differed by 0.01 e in the median, and by about 0.3 e at most, in perchlorates, where our DFT code's match a calculation with all the electrons."}, "notes": ["Sites are numbered by element in the order of the structure's list, and are given only where an element's atoms differ by 0.05 e or more.", "A Bader charge is not an oxidation state: in a salt it's usually smaller, and in an alloy it also counts how the atoms share the space.", "Our own script averages the atoms' charges, and gives any maximum of the density on a bond between two like atoms of a non-metal or metalloid to those atoms.", "Electrons between the atoms, as in an electride, count as an atom's unless the density has a maximum there."], "values": {"mean_charges_e": {"Sr": 1.29, "Pd": -2.27, "Al": 0.23}, "charges_of_unlike_sites_e": {"Al1": -0.7, "Al2": 0.7}, "mean_basin_volumes_Å3": {"Sr": 21.0, "Pd": 35.2, "Al": 23.9}}, "structure": {"cell": {"a": 8.289, "b": 15.765, "c": 6.275}, "sites": [["Sr", "4c", 0.1874, 0.25, 0.1069], ["Sr", "8d", 0.0366, 0.1081, 0.6137], ["Pd", "8d", 0.129, 0.5958, 0.8754], ["Al", "4c", 0.337, 0.25, 0.5779], ["Al", "8d", 0.1592, 0.0371, 0.1053]], "relaxed_in": "r²SCAN", "starting_structure": "a calculated one from the Alexandria database"}, "ground_state": {"method": "r²SCAN", "program": "our DFT code", "energy_above_hull_meV_per_atom": 95, "magnetic_order": "none"}, "run_times": {"this_property": ["Our DFT code, r²SCAN single point with Bader charges (32 atoms, 120 k-points): 44 s on 16 vCPUs (Intel Xeon)."]}}